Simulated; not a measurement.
{"formula": "Hg2BeTe3", "space_group": "Cmc2_1", "property": "point defect", "of": {"defect": "Hg vacancy"}, "method": {"name": "r²SCAN+rVV10 supercell at one k-point, searched from several starting structures in PBEsol, corrected for its size, and set against HSE06's band edges", "program": "VASP 6.6.1, with our DFT code for the band edges and the permittivity, and pydefect 0.10.1 for the correction", "known_error": "This sort of defect wasn't checked systematically, but donors' levels deeper than 0.1 eV were 0.4 eV from measured ones on average, and anion vacancies' 0.6 eV; formation energies were 0.5 eV off for Schottky and Frenkel pairs, nearly all in halides, and a like calculation of neutral oxygen vacancies was 0.8 eV off."}, "notes": ["Charges from +4 to −2 were calculated, in a supercell of 48 atoms whose images lie 10.5 Å apart. There, at one mean-value k-point, away from Γ, VASP relaxed 32 defect structures with PBEsol, and then, with r²SCAN+rVV10, the best at each charge that the defect held. A relaxation stops, often at its first step in the second functional, once it is predicted to gain under 4 meV more in the first or 8 meV in the second, and that gain is counted. One that runs out of steps may have up to 50 meV left. The size correction (after Kumagai and Oba) uses a static permittivity of 15.8 to 15.9 by axis.", "At a charge of 0 or above, the vacancy's holes can bond the anions around it in many ways. So further starting structures brought those anions together, or moved one towards the empty site. The most promising new structures, if any, were also relaxed in r²SCAN+rVV10, and count where it finds them clearly lower. A still lower one isn't ruled out.", "Only the nearest neighbours are listed, so longer bonds may be left out.", "The remaining notes are on the crystal's structure and ground state.", "Without spin–orbit coupling, a narrow gap in r²SCAN+rVV10 of a compound of Sb, Te, Hg or Tl can be too wide as well as too narrow.", "With spin–orbit coupling a gap in r²SCAN+rVV10 is usually too narrow, so it needn't be nearer the real one than the gap without."], "caution": "Some of these results are doubtful; see the notes after them.", "structure": {"cell": {"a": 13.102, "b": 7.596, "c": 7.195}, "sites": [["Hg", "8b", 0.1584, 0.1696, 0], ["Be", "4a", 0, 0.3459, 0.494], ["Te", "4a", 0, 0.3686, 0.8377], ["Te", "8b", 0.1506, 0.1866, 0.391]], "relaxed_in": "r²SCAN+rVV10", "starting_structure": "a calculated one from the Open Quantum Materials Database"}, "values": {"host_band_gap_eV": 1.22, "stable_charges": [0, -1, -2], "transition_levels": [{"charges": "0/-1", "above_valence_band_eV": 0.02, "below_conduction_band_eV": 1.2, "kind": "shallow acceptor"}, {"charges": "-1/-2", "above_valence_band_eV": 0.08, "below_conduction_band_eV": 1.14, "kind": "shallow acceptor"}], "formation_energy_with_fermi_level_at_valence_band_top_eV": {"0": 1.5, "-1": 1.52, "-2": 1.6}, "formation_energy_with_fermi_level_in_mid_gap_eV": 0.38, "growth_for_these_energies": {"favours_the_defect": "most", "chemical_potentials_from_elements_at_0_K_eV": {"Hg": -0.32}, "in_equilibrium_with": ["the phases into which the crystal would decompose, in its place", "elemental Te", "solid HgTe from the Materials Project"]}, "opposite_growth": {"chemical_potentials_from_elements_at_0_K_eV": {"Hg": 0.0}, "in_equilibrium_with": ["the phases into which the crystal would decompose, in its place", "elemental Hg"], "adds_to_formation_energy_eV": 0.32}}, "ground_state": {"method": "r²SCAN+rVV10", "program": "our DFT code", "energy_above_hull_meV_per_atom": 13, "magnetic_order": "none"}, "notes_on_the_results": {"notes": ["Aligned by the mean electrostatic potential, HSE06's valence-band top lies 0.22 eV below r²SCAN+rVV10's, and its conduction-band bottom 0.19 eV above r²SCAN+rVV10's, whose gap is 0.81 eV with the supercell's settings. These values leave out spin–orbit coupling, which narrows the ground state's gap by 0.25 eV. Unless it is said below, a deep level stays put while those edges move, so its depth changes by that edge's shift.", "The level (0/−1) is shallow: no deeper state of its hole was found by a search that began in PBEsol, and a hydrogen-like model with a calculated band mass of 0.37 free-electron masses binds it by roughly 0.02 eV. The level (−1/−2) is shallow: no deeper state of its hole was found by a search that began in PBEsol, and a hydrogen-like model with a calculated band mass of 0.37 free-electron masses binds it by roughly 0.079 eV.", "At a charge of −2, its 4 nearest Te (at first 2.82 Å away) move about 0.3 Å inwards.", "At a charge of 0 it or the atoms near it can rearrange, but the best such structure that was found misses being stable by 0.04 eV where it comes nearest: one Te atom nearby moves 1.1 Å towards the site, and then has 2 Hg at 2.84 to 2.87 Å and 1 Te at 2.87 Å, while one other Te atom moves 0.7 Å towards the site.", "These energies put the crystal 13 meV per atom above its competing phases of other formulas, which is within the functional's error, so it is taken as level with them, which narrows the chemical potentials' range or fixes them.", "These numbers aren't settled, and are only for information. With the Fermi level at the valence-band top, the formation energy came out at 3.08 eV at a charge of +4.", "With the Fermi level at the valence-band top, the formation energy is 2.09 eV at a charge of +3, 1.83 eV at +2 and 2.49 eV at +1. By these runs those charges are never stable, and in a larger cell the defect may not keep them.", "With the Fermi level less than 0.42 eV below the conduction-band bottom its energy is below zero, so it would form until it had pushed the Fermi level back."]}, "run_times": {"this_property": ["Our DFT code, r²SCAN single point, 2 runs (12 atoms): 13 s (36 k-points) and 36 s (120 k-points) on 4 vCPUs (AMD EPYC).", "Our DFT code, r²SCAN single point with band energies (12 atoms, 72 k-points, bands at 76 k-points): 22 s on 16 vCPUs (Intel Xeon).", "Our DFT code, r²SCAN single point with band energies, 2 runs (12 atoms, bands at 4 k-points): 16 s (64 k-points) and 22 s (72 k-points) on 4 vCPUs.", "Our DFT code, HSE06 single point with band energies (12 atoms, 48 k-points, bands at 1 k-point): 4.3 min on 16 vCPUs (AMD EPYC).", "Our DFT code, r²SCAN DFPT Γ-point phonons, permittivity and Born charges with their ground state (12 atoms, 72 k-points, further k-points of its own for the field's response): 1.9 min on 16 vCPUs (AMD EPYC).", "pydefect, finite-size charge corrections, 25 runs: 2 to 3 s each on 4 vCPUs, summing to 63 s.", "Its runs, timed or not, include those on the perfect crystal, and any on an element, but not those behind its hull of competing phases."]}}